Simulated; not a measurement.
{"formula": "AuRhO2", "space_group": "P6_3/mmc", "property": "refractive index and optical absorption", "method": {"name": "r²SCAN by independent particles, moved to HSE06's gap, without excitons, local fields, phonons or spin–orbit coupling", "program": "dft", "known_error": "In our tests on 54 crystals with direct gaps over 1.2 eV, it missed the refractive index measured below the gap by 3% on average, while Abbe numbers were about a quarter too high, and absorption near the edge was often only half the measured."}, "notes": ["If p, d or f levels of Au form a band edge, spin–orbit coupling mixes them, which can brighten a weak or forbidden transition, though not one that parity forbids.", "The onsets share the error of HSE06's gap. In our tests on 13 compounds of Ru, Rh or Os without moments, to which it gave under 2.3 eV, HSE06's gap was always wider than the measured one, by 0.35 eV on average.", "Coordinates of k are in the reciprocal axes of the conventional cell."], "caution": "Some of these results are doubtful; see the notes after them.", "values": {"refractive_index_at_long_wavelengths": 3.11, "electronic_permittivity": 9.7, "refractive_index_at_589_nm": 3.61, "refractive_index_at_589_nm_by_polarisation": {"across c": 3.72, "along c": 3.38}, "birefringence_at_long_wavelengths": 0.237, "birefringence_at_589_nm": 0.343, "abbe_number": null, "onset_of_direct_absorption_at_1_per_μm_eV": 2.55, "onset_above_band_gap_eV": 0.84, "onset_of_direct_absorption_at_10_per_μm_eV": 2.65, "direct_absorption_at_589_nm_per_μm": 0, "efficiency_of_an_ideal_solar_cell_0.5_μm_thick_by_direct_absorption_percent": 7.1}, "structure": {"cell": {"a": 3.096, "c": 12.243}, "sites": [["Au", "2c", "1/3", "2/3", 0.25], ["Rh", "2a", 0, 0, 0], ["O", "4f", "1/3", "2/3", 0.0815]], "relaxed_in": "r²SCAN", "starting_structure": "a calculated one from the Alexandria database"}, "ground_state": {"method": "r²SCAN", "program": "dft", "energy_above_hull_meV_per_atom": 58, "magnetic_order": "none"}, "notes_on_the_results": {"notes": ["Every transition is moved up by 1.06 eV, which makes the least direct gap 2.55 eV, as in HSE06. The band gap in HSE06 is 1.71 eV, and without phonons nothing is absorbed between the two.", "The transition across r²SCAN's least direct gap, at a point near k = (0.33, 0, 0), is weak: its Kane energy 2|p|²/m is 0.41 eV, as a mean over polarisations (0.00 across c and 1.2 along c). The first transition at that point whose mean Kane energy is 1 eV or more lies 2.21 eV higher.", "The polarisations' onsets lie close together: their spread, from where one reaches 1 per μm to where all do, is 0.08 eV.", "Up to 10 eV, the mean ε₂, smoothed by 0.1 eV, has peaks of 15 at 3.0 eV, 11 at 5.3 eV and 5.6 at 8.2 eV.", "The mean index rises by 0.9411 from 656 to 486 nm, for an Abbe number of 2.8, which doesn't count, since the crystal absorbs at or near those wavelengths.", "Sunlight (AM1.5G) offers 22.2 mA/cm² above the band gap of 1.71 eV, of which a film 500 nm thick on a mirror, with no reflection at its front, absorbs 5.6 by direct transitions. With only the radiative loss of a perfect absorber with that gap, a film's efficiency would be 7.1%. With so indirect a gap a real film also absorbs with a phonon's help, as silicon does, and could be far more efficient.", "Spin–orbit coupling, which is left out, narrows the least direct gap by 0.16 eV, and may move the onsets by as much.", "The remaining notes are on the crystal's structure and ground state.", "In our tests on compounds of Rh, Ir, Pd, Pt or Au with oxygen or a halogen, so narrow a gap in r²SCAN was typically 45 to 65% narrower than HSE06's, which may itself be too wide."]}, "run_times": {"this_property": ["HSE06 single point with band energies, 2 runs (8 atoms, 243 k-points): 11 s (bands at 1 k-point) and 16 s (bands at 5 k-points) on 16 vCPUs (AMD EPYC).", "r²SCAN single point with independent-particle optics (8 atoms, 363 k-points, 82 bands, k·p interpolation between the k-points): 41 s on 4 vCPUs (AMD EPYC).", "r²SCAN single point with independent-particle optics (8 atoms, 363 k-points, 1 k-point for the optics, 21 empty bands): 9 s on 4 vCPUs (AMD EPYC).", "Together these used 11 vCPU-minutes."]}}